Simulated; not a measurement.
{"formula": "Rb3K3PuBr8", "space_group": "R-3m", "property": "band gap", "method": {"name": "HSE06, without phonons or spin–orbit coupling", "program": "dft", "known_error": "We have no test on such magnets, and in our tests on four magnetic dioxides of actinides HSE06 missed the measured gap by 0.3 eV on average."}, "notes": ["Whether the gap is direct is judged in the zone of the magnetic cell, which is twice as large as the crystal's primitive cell and folds its bands.", "Spin–orbit coupling, which is left out, splits the 5f bands of plutonium, and may change this gap markedly.", "HSE06 with spin–orbit coupling isn't set up here for magnets.", "The remaining notes are on the crystal's structure and ground state.", "A partly filled 5f shell has several states in r²SCAN, and a calculation can end in one that is up to 0.1 eV per atom above the lowest, with another gap and another ranking of the magnetic orders. In our tests, r²SCAN put plutonium's dihalides, Pu₂Cl₅ and Pu₂Br₅ 50 to 150 meV per atom below mixtures of the metal and the trihalide. That is doubtful, since a study of the phase diagram of Pu and PuCl₃ found no lower chloride (Los Alamos report LADC-5728).", "r²SCAN puts the filled 5f levels of plutonium too high and the empty ones too low, so the real gap may be much wider than r²SCAN's, as it was by 1.5 to 2 eV in our tests of three dioxides. Spin–orbit coupling, which is left out, splits the 5f bands of plutonium, and may change the band gap markedly.", "r²SCAN+rVV10 can choose the wrong magnetic order, or give one to a crystal that really has none."], "caution": "Some of these results are doubtful; see the notes after them.", "values": {"band_gap_eV": 1.31, "gap_type": "direct", "least_direct_gap_eV": 1.31, "band_gap_with_spin_orbit_eV": null}, "structure": {"cell": {"a": 9.333, "c": 23.553}, "sites": [["Rb", "9d", 0.5, 0, 0.5], ["K", "9e", 0.5, 0, 0], ["Pu", "3a", 0, 0, 0], ["Br", "6c", 0, 0, 0.2545], ["Br", "18h", 0.1542, 0.8458, 0.0731]], "relaxed_in": "r²SCAN+rVV10", "starting_structure": "a calculated one from the Alexandria database"}, "ground_state": {"method": "r²SCAN+rVV10", "program": "dft", "energy_above_hull_meV_per_atom": 29, "band_gap_eV": 0.17, "magnetic_order": "antiferromagnetic", "kind_of_order_is_decided_in_this_method": false}, "notes_on_the_results": {"notes": ["HSE06's state is the lower of two that were found with the d or f orbitals filled differently, by 27 meV per atom.", "The remaining notes are on the crystal's structure and ground state.", "The ground state's moments on plutonium are the spins alone, without the orbital moments that spin–orbit coupling brings. The real moments on plutonium, and their order, may be quite different, or they may vanish.", "The magnetic order is undecided, since the states that were compared may fill their orbitals differently."]}, "run_times": {"this_property": ["HSE06 single point with band energies, 2 runs (30 atoms, 4 k-points, bands at 2 k-points, spin-polarised): 8.0 to 8.3 min each on 32 vCPUs (Intel Xeon).", "PBEsol+U single point, 6 runs (30 atoms, 4 k-points, spin-polarised): 42 s to 12 min each on 4 vCPUs (Intel Xeon), summing to 22 min.", "PBEsol+U search for the lowest filling of the orbitals (30 atoms, 4 k-points, spin-polarised, light settings): 25 s on 4 vCPUs (Intel Xeon).", "Together these used 10 vCPU-hours."]}}